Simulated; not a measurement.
{"formula": "CaZrO3", "space_group": "Pnma", "property": "large polarons", "method": {"name": "r²SCAN, by Fröhlich's model and Feynman's solution of it, from the band masses, the Born charges and the vibrations at Γ", "program": "dft", "known_error": "In our tests on six simple semiconductors and halides, the electrons' coupling lay within 20% of the value that follows from measurements in five (listed by Devreese, arXiv:cond-mat/0004497) and was half of it in CuCl (whose measured phonon we took from memory), and holes, edges of d or f bands and compounds of Pb, Bi or Po weren't tested."}, "notes": ["Masses are in electron masses, at the polar phonons' energy from each band edge, and α is the Fröhlich coupling. The model leaves out short-range forces, which can trap a carrier whatever its α.", "Here k is in the reciprocal vectors of the cell that is given.", "The remaining notes are on the crystal's structure and ground state.", "The gap in r²SCAN is typically 20 to 30% too narrow, by our tests."], "caution": "The crystal's structure or ground state is in some doubt; see the notes after the results.", "values": {"electron_frohlich_coupling": 2.78, "electron_polaron_binding_meV": 214, "electron_polaron_mass_m_e": 1.8, "hole_frohlich_coupling": 3.89, "hole_polaron_binding_meV": 309, "hole_polaron_mass_m_e": null, "mean_longitudinal_polar_phonon_meV": 74}, "structure": {"cell": {"a": 5.77, "b": 8.013, "c": 5.579}, "sites": [["Ca", "4c", 0.0516, 0.25, 0.4861], ["Zr", "4a", 0, 0, 0], ["O", "4c", 0.4583, 0.25, 0.6079], ["O", "8d", 0.2002, 0.5573, 0.6976]], "relaxed_in": "r²SCAN", "starting_structure": "a measured one from the Crystallography Open Database"}, "ground_state": {"method": "r²SCAN", "program": "dft", "energy_above_hull_meV_per_atom": 0, "magnetic_order": "none"}, "notes_on_the_results": {"notes": ["ε∞ is 4.27 and ε₀ is 37.5, and 1/ε∞ − 1/ε₀, as a mean over directions, is 0.207. The longitudinal polar modes that screen most lie between 47 and 90 meV.", "Electrons, at Γ: the conductivity mass is 1.0, and α uses ⟨√m⟩² = 0.94. Summed over the polar modes, α is 2.78, and with a mean phonon of 74 meV the length √(ħ/2mω) is 7.4 Å. The polaron is bound by 214 meV, and its mass is 1.8.", "Holes, at Γ: the conductivity mass is 2.9, and α uses ⟨√m⟩² = 1.9. Summed over the polar modes, α is 3.89, and with a mean phonon of 75 meV the length √(ħ/2mω) is 5.2 Å. The polaron is bound by 309 meV, and its mass is 11. With the band's anisotropy, the coupling adds to the polaron's mass, to first order, as α = 5.81 would in a round band. By direction and band, the masses run from about 0.57 to 5.8 or more, so one mass stands for them only roughly. The polaron's mass counts as no value, since at so strong a coupling it rises steeply with any error in α, and the carrier may trap itself. The conductivity mass and the polaron's mass are unsure, since they depend on how the band is interpolated and averaged between the calculated directions. Another valley at the zone-boundary point k = (0.5, 0, 0.5), 0.13 eV further from the gap, is left out.", "Each band within 0.12 eV of an edge is calculated out to 0.4 Å⁻¹ from it, and interpolated smoothly between the calculated directions. The conductivity mass is from the carriers' mean squared speed in those bands, by Boltzmann's weights. Their kT is set to two fifths of the phonons' energy, so that a parabolic band's current would be carried at that energy.", "For the coupling and the range of masses, a band is taken as a parabola in each direction, which understates α and the polaron's mass where it flattens further out. Where it doesn't reach the phonons' energy, the parabola is fitted where it comes nearest to that, and is rough. In the coupling, a split-off band counts by its Boltzmann factor at 300 K, or is left out if it's over 0.04 eV away and flat in some direction. A polaron's mass is the conductivity mass times the factor that Feynman's whole solution gives for the ellipsoid that best fits its band.", "The remaining notes are on the crystal's structure and ground state.", "Learned potentials relaxed some other structures of this formula and put them higher, and DFT didn't calculate them, so one may still be lower."]}, "run_times": {"this_property": ["r²SCAN DFPT Γ-point phonons, permittivity and Born charges with their ground state (20 atoms, 36 k-points, 144-point k-mesh for the field's response in a reduced basis): 3.0 min on 16 vCPUs (AMD EPYC).", "r²SCAN single point with band energies (20 atoms, 36 k-points, bands at 56 k-points): 6 s on 16 vCPUs (AMD EPYC).", "r²SCAN single point with band energies, 3 runs (20 atoms, 36 k-points, bands at 4 k-points): 8 to 9 s each on 4 vCPUs (AMD EPYC), summing to 25 s.", "Together these used 52 vCPU-minutes."]}}